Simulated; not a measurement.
{"formula": "C18H10F2N2O4", "space_group": "P-1", "property": "electric field gradients and quadrupole couplings", "method": {"name": "r²SCAN+rVV10", "program": "dft", "known_error": "In our tests on 74 crystals, 83 quadrupole couplings of various elements lay typically 10% from the measured ones, and within 25% four times in five, though small ones can be far off."}, "notes": ["The gradients are for atoms at rest. Vzz is the tensor's principal value of largest size. A coupling is the size of eQVzz/h, for the isotope's tabulated quadrupole moment Q (Stone, IAEA, INDC(NDS)-0833, 2021). A site's number counts its element's sites in the structure's order.", "Our tests had no ²H, and no ¹⁴N in a molecule. Where water or a CH₃, NH₃ or NH₄ group turns, a measured coupling is an average, and can be far smaller."], "caution": "Some of these results are doubtful; see the notes after them.", "values": {"sites": {"C1": {"Vzz_1e21_V_per_m2": 2.8, "asymmetry": 0.41}, "C2": {"Vzz_1e21_V_per_m2": -2.86, "asymmetry": 0.39}, "C3": {"Vzz_1e21_V_per_m2": 3.5, "asymmetry": 0.14}, "C4": {"Vzz_1e21_V_per_m2": 3.5, "asymmetry": 0.16}, "C5": {"Vzz_1e21_V_per_m2": 3.7, "asymmetry": 0.18}, "C6": {"Vzz_1e21_V_per_m2": 4.71, "asymmetry": 0.25}, "C7": {"Vzz_1e21_V_per_m2": 2.54, "asymmetry": 0.82}, "C8": {"Vzz_1e21_V_per_m2": 2.81, "asymmetry": 0.41}, "C9": {"Vzz_1e21_V_per_m2": 2.54, "asymmetry": 0.84}, "H1": {"Vzz_1e21_V_per_m2": 1.68, "asymmetry": 0.07, "isotope": "2H", "quadrupole_coupling_size_MHz": 0.116, "highest_NQR_line_MHz": 0.089}, "H2": {"Vzz_1e21_V_per_m2": 2.94, "asymmetry": 0.06, "isotope": "2H", "quadrupole_coupling_size_MHz": 0.203, "highest_NQR_line_MHz": 0.155}, "H3": {"Vzz_1e21_V_per_m2": 2.8, "asymmetry": 0.07, "isotope": "2H", "quadrupole_coupling_size_MHz": 0.194, "highest_NQR_line_MHz": 0.149}, "H4": {"Vzz_1e21_V_per_m2": 2.85, "asymmetry": 0.05, "isotope": "2H", "quadrupole_coupling_size_MHz": 0.197, "highest_NQR_line_MHz": 0.15}, "H5": {"Vzz_1e21_V_per_m2": 2.86, "asymmetry": 0.07, "isotope": "2H", "quadrupole_coupling_size_MHz": 0.198, "highest_NQR_line_MHz": 0.152}, "O1": {"Vzz_1e21_V_per_m2": 13.7, "asymmetry": 0.08, "isotope": "17O", "quadrupole_coupling_size_MHz": 8.47, "highest_NQR_line_MHz": 2.54}, "O2": {"Vzz_1e21_V_per_m2": -17.8, "asymmetry": 0.19, "isotope": "17O", "quadrupole_coupling_size_MHz": 11.0, "highest_NQR_line_MHz": 3.29}, "N": {"Vzz_1e21_V_per_m2": -7.97, "asymmetry": 0.27, "Vzz_axis": "at 59° to its shortest bond (to C)", "isotope": "14N", "quadrupole_coupling_size_MHz": 3.94, "highest_NQR_line_MHz": 3.22}, "F": {"Vzz_1e21_V_per_m2": 28.3, "asymmetry": 0.15}}}, "structure": {"cell": {"a": 3.846, "b": 8.81, "c": 11.111, "alpha": 103.88, "beta": 95.15, "gamma": 97.5}, "sites": [["C", "2i", 0.0227, 0.2274, 0.4809], ["C", "2i", 0.0058, 0.8467, 0.9166], ["C", "2i", 0.0376, 0.8164, 0.4119], ["C", "2i", 0.1384, 0.2744, 0.706], ["C", "2i", 0.1905, 0.0331, 0.124], ["C", "2i", 0.1818, 0.8842, 0.034], ["C", "2i", 0.2662, 0.3656, 0.4876], ["C", "2i", 0.3702, 0.4096, 0.7165], ["C", "2i", 0.4404, 0.4592, 0.6077], ["H", "2i", 0.141, 0.3123, 0.2486], ["H", "2i", 0.0849, 0.2358, 0.7886], ["H", "2i", 0.112, 0.8403, 0.6098], ["H", "2i", 0.2242, 0.9212, 0.4153], ["H", "2i", 0.4962, 0.5198, 0.1938], ["O", "2i", 0.0079, 0.7105, 0.8386], ["O", "2i", 0.3491, 0.0654, 0.23], ["N", "2i", 0.3309, 0.409, 0.3833], ["F", "2i", 0.3619, 0.7793, 0.0713]], "relaxed_in": "r²SCAN+rVV10", "starting_structure": "a measured one from the Crystallography Open Database"}, "ground_state": {"method": "r²SCAN+rVV10", "program": "dft", "energy_above_hull_meV_per_atom": 326, "magnetic_order": "none"}, "notes_on_the_results": {"notes": ["By Löwdin's projections, N's p orbital along the axis of Vzz holds 1.53 electrons, and the two across it 1.16 each on average. These counts move charge from anions to cations, so they compare only between sites with like neighbours, and to about 0.03 electron. In our tests such counts followed large changes of a gradient, but not always those of about 10%.", "Where the asymmetry is near 1, Vzz's sign and axis say little.", "The remaining notes are on the crystal's structure and ground state.", "Its volume ends 9% smaller than in the measured structure from which it began. The calculation leaves out thermal and zero-point expansion.", "In our tests on crystals of molecules, so narrow a gap in r²SCAN+rVV10 was typically 25 to 40% narrower than HSE06's, which may itself be too narrow."]}, "run_times": {"this_property": ["r²SCAN+rVV10 single point with electric field gradients (36 atoms, 120 k-points): 15 s on 16 vCPUs (AMD EPYC).", "r²SCAN+rVV10 single point (36 atoms, 120 k-points): 28 s on 16 vCPUs (AMD EPYC).", "Together these used 11 vCPU-minutes."]}}